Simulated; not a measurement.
{"material": "amorphous NbTaO₅ on Si", "family": "amorphous insulators on silicon, germanium and other cubic channels", "design": {"channel": "Si", "host": "Nb", "guest": "Ta", "share": 0.5, "nitrogen": 0}, "what": "one cell of amorphous NbTaO₅", "formula": "Nb14Ta14O70", "method": "Quenched from the melt with the learned potential PET-MAD, which also gave the vibrations, and relaxed with its cell in r²SCAN (our DFT code). The gap with vibrations is from one snapshot, so its difference from the gap at rest is noisy. A gap is at Γ. It passes over one filled level for every 20 anions, and up to as many empty ones that are spread over fewer than ten atoms. The number of empty levels that are passed over is 0 in r²SCAN, 0 in HSE06, and in dielectric-dependent PBE0 0 at rest and 1 in the snapshot. So those four gaps may not all end on the same level. With no empty level passed over in each, and the same filled ones, the gaps would be 3.56, 4.57, 5.12 and 4.93 eV. Our DFT code is version 0.2.0, and VASP is version 6.6.1, in our patched build r10. PET-MAD gives forces in two ways, as the gradient of its energy and by a quicker direct prediction, which needn't agree with it. This cell was quenched with the gradient, and the glasses in the method's own check against measurements with the direct forces. The optical permittivity is from r²SCAN in VASP.", "check_against_measurements": {"summary": "This method failed its check, against internal photoemission from one group on 12 channels and photoemission from seven groups on silicon. Between channels, a change in the insulator's conduction edge over the channel's valence edge was 0.68 eV off (root mean square), where 0.5 was allowed and predicting no change gives 0.70. A change of insulator was 0.69 eV off for electrons, against 0.64, and 0.87 for holes, against 0.92. Without silica, both were about twice as far off as predicting no change. Against internal photoemission, the conduction edges of insulators other than silica lay 0.5 eV too low on silicon, on average, and 0.5 eV too high on germanium. Barriers for holes were 0.7 eV too high on average, and Al₂O₃'s and HfO₂'s on silicon 0.9 to 2.3 eV too high. Nine of the alloy channels weren't compared, SiGe among them. The channel's gap, which the barrier for electrons subtracts, is unchecked, as are the density, the permittivity and the bonds.", "properties": {}}, "caveats": ["By our own rule, a cell is partly crystallised if its cations' strongest Bragg peak is over half a perfect crystal's. Glassy ones have 0.15 to 0.4 of it, and some lie between.", "The hybrid's gaps of these glasses can miss those of real films by about 2 eV either way. Silica's is 9.9 eV against a measured 8.9 (Afanas'ev and Stesmans, 2000)."], "quench_ps": 13.8, "partly_crystallised": false, "density_g_cm3": 5.675, "optical_permittivity_zz": 4.432, "gap_ev": {"r2scan": 3.564, "hse06": 4.573, "dielectric_dependent_pbe0": 5.118, "dielectric_dependent_pbe0_with_vibrations": 5.053}, "cations": {"Nb": {"anions_around": 5.357, "median_bond_angstrom": 1.95}, "Ta": {"anions_around": 5.643, "median_bond_angstrom": 1.965}}, "largest_force_left_ev_angstrom": 0.049, "structure_from_learned_potential": {"lattice_angstrom": [[11.454, 0.0, 0.0], [0.0, 11.454, 0.0], [0.0, 0.0, 11.454]], "sites_fractional": [["O", 0.3681, 0.9001, 0.2665], ["O", 0.2033, 0.1222, 0.7388], ["O", 0.6023, 0.3068, 0.016], ["O", 0.0915, 0.591, 0.1523], ["Ta", 0.3141, 0.8752, 0.8622], ["O", 0.166, 0.1951, 0.9751], ["O", 0.3515, 0.8786, 0.7042], ["Ta", 0.0979, 0.6549, 0.52], ["O", 0.6891, 0.8237, 0.0095], ["O", 0.9692, 0.4409, 0.8173], ["Nb", 0.4636, 0.9398, 0.5896], ["O", 0.9818, 0.6287, 0.3847], ["O", 0.0675, 0.8366, 0.207], ["O", 0.3919, 0.2903, 0.9196], ["O", 0.6898, 0.5426, 0.662], ["Nb", 0.5478, 0.5771, 0.7473], ["Nb", 0.7478, 0.9901, 0.4278], ["Ta", 0.3248, 0.1762, 0.021], ["O", 0.6223, 0.2589, 0.5134], ["Ta", 0.4676, 0.4083, 0.0199], ["O", 0.0268, 0.8094, 0.5353], ["O", 0.0155, 0.1543, 0.2011], ["O", 0.9508, 0.7081, 0.7831], ["Nb", 0.3276, 0.2792, 0.2996], ["O", 0.5949, 0.719, 0.8007], ["O", 0.8485, 0.9717, 0.5535], ["O", 0.597, 0.9847, 0.479], ["O", 0.9915, 0.9923, 0.362], ["O", 0.1114, 0.6134, 0.9292], ["O", 0.9897, 0.1729, 0.8294], ["O", 0.1673, 0.348, 0.247], ["O", 0.413, 0.1022, 0.5864], ["Nb", 0.8971, 0.836, 0.6956], ["O", 0.2033, 0.7313, 0.4023], ["O", 0.6282, 0.6982, 0.2156], ["O", 0.5764, 0.9246, 0.6996], ["O", 0.7868, 0.8864, 0.7953], ["O", 0.0056, 0.9612, 0.698], ["O", 0.6492, 0.3986, 0.3127], ["O", 0.8543, 0.7123, 0.1671], ["Ta", 0.8009, 0.5757, 0.5469], ["Nb", 0.2336, 0.6261, 0.0535], ["Nb", 0.3498, 0.755, 0.3415], ["O", 0.0572, 0.1503, 0.5537], ["O", 0.3974, 0.3858, 0.3817], ["O", 0.2436, 0.1957, 0.4138], ["O", 0.2968, 0.0325, 0.9263], ["O", 0.2026, 0.987, 0.5277], ["Ta", 0.4498, 0.0376, 0.2092], ["Ta", 0.0332, 0.9816, 0.519], ["O", 0.3018, 0.7356, 0.9491], ["O", 0.5713, 0.2145, 0.7569], ["O", 0.398, 0.6074, 0.6839], ["O", 0.8085, 0.7364, 0.5874], ["O", 0.7702, 0.1435, 0.3678], ["O", 0.656, 0.0468, 0.901], ["O", 0.4548, 0.621, 0.3658], ["Ta", 0.3072, 0.4685, 0.6332], ["Nb", 0.5035, 0.2553, 0.6215], ["O", 0.309, 0.6855, 0.1883], ["O", 0.1497, 0.9005, 0.8528], ["O", 0.2907, 0.1093, 0.1765], ["Nb", 0.6782, 0.2084, 0.911], ["O", 0.8429, 0.9551, 0.146], ["O", 0.3775, 0.31, 0.1332], ["O", 0.8158, 0.4031, 0.5127], ["O", 0.7741, 0.3088, 0.8152], ["Nb", 0.921, 0.3006, 0.8951], ["O", 0.3161, 0.4986, 0.0173], ["O", 0.2173, 0.5241, 0.5098], ["O", 0.1983, 0.466, 0.7488], ["O", 0.4846, 0.4189, 0.6514], ["O", 0.4725, 0.8913, 0.9174], ["O", 0.8909, 0.3444, 0.2981], ["Ta", 0.7512, 0.3097, 0.3988], ["O", 0.5979, 0.9489, 0.2062], ["Ta", 0.6283, 0.8851, 0.8666], ["O", 0.466, 0.1601, 0.3113], ["Ta", 0.0591, 0.578, 0.7835], ["O", 0.5251, 0.5, 0.1488], ["O", 0.7696, 0.859, 0.3384], ["O", 0.0474, 0.0042, 0.0248], ["O", 0.9718, 0.5645, 0.5976], ["O", 0.7097, 0.5935, 0.4117], ["Ta", 0.5856, 0.5608, 0.2926], ["Nb", 0.9959, 0.6919, 0.2342], ["Ta", 0.7147, 0.8347, 0.1722], ["Nb", 0.1206, 0.0659, 0.8692], ["O", 0.9811, 0.3598, 0.0464], ["Nb", 0.9948, 0.9879, 0.1739], ["O", 0.1531, 0.6733, 0.674], ["O", 0.527, 0.4991, 0.8872], ["O", 0.4254, 0.8216, 0.4815], ["O", 0.8164, 0.202, 0.9968], ["Nb", 0.2192, 0.1489, 0.5715], ["O", 0.3161, 0.2983, 0.6118], ["Ta", 0.0172, 0.3122, 0.1987], ["O", 0.475, 0.094, 0.0575]]}, "structure_after_r2scan": {"lattice_angstrom": [[10.925, -0.137, -0.167], [-0.137, 11.441, 0.209], [-0.167, 0.209, 11.605]], "sites_fractional": [["O", 0.3668, 0.8966, 0.2597], ["O", 0.1819, 0.1438, 0.7254], ["O", 0.6008, 0.3055, 0.0287], ["O", 0.073, 0.579, 0.1724], ["Ta", 0.2995, 0.8731, 0.8699], ["O", 0.1325, 0.2135, 0.9429], ["O", 0.3237, 0.8713, 0.7138], ["Ta", 0.1036, 0.6518, 0.5278], ["O", 0.6977, 0.8241, 0.0075], ["O", 0.9839, 0.4158, 0.8208], ["Nb", 0.428, 0.9425, 0.5938], ["O", 0.9596, 0.6281, 0.4133], ["O", 0.0798, 0.8275, 0.1771], ["O", 0.3798, 0.2976, 0.9093], ["O", 0.7098, 0.5447, 0.6631], ["Nb", 0.5735, 0.5813, 0.7533], ["Nb", 0.7287, 0.9882, 0.4368], ["Ta", 0.2982, 0.1785, 0.9978], ["O", 0.6197, 0.269, 0.5214], ["Ta", 0.4651, 0.4079, 0.0143], ["O", 0.0551, 0.8098, 0.5556], ["O", 0.0311, 0.1516, 0.2048], ["O", 0.9638, 0.7032, 0.7746], ["Nb", 0.3493, 0.2944, 0.2912], ["O", 0.6224, 0.7203, 0.8089], ["O", 0.8654, 0.9646, 0.5376], ["O", 0.5708, 0.9821, 0.4877], ["O", 0.0328, 0.9654, 0.3499], ["O", 0.0916, 0.5985, 0.9394], ["O", 0.9462, 0.1413, 0.8265], ["O", 0.1823, 0.3581, 0.2581], ["O", 0.41, 0.1175, 0.6085], ["Nb", 0.9079, 0.8322, 0.6908], ["O", 0.1672, 0.7228, 0.3777], ["O", 0.6154, 0.6914, 0.2107], ["O", 0.5519, 0.9203, 0.7024], ["O", 0.7922, 0.8886, 0.7804], ["O", 0.0196, 0.9739, 0.6928], ["O", 0.6613, 0.399, 0.306], ["O", 0.8554, 0.7187, 0.2011], ["Ta", 0.8107, 0.5787, 0.534], ["Nb", 0.2184, 0.6182, 0.0619], ["Nb", 0.3377, 0.7569, 0.3389], ["O", 0.0635, 0.1507, 0.5155], ["O", 0.4346, 0.4172, 0.3492], ["O", 0.282, 0.2095, 0.4122], ["O", 0.2762, 0.0384, 0.9025], ["O", 0.2287, 0.9998, 0.5362], ["Ta", 0.4422, 0.0392, 0.1822], ["Ta", 0.0517, 0.9811, 0.5051], ["O", 0.2888, 0.7367, 0.9667], ["O", 0.5766, 0.2262, 0.7707], ["O", 0.4208, 0.6284, 0.6886], ["O", 0.8176, 0.7394, 0.5803], ["O", 0.7594, 0.1402, 0.3772], ["O", 0.6682, 0.0469, 0.8963], ["O", 0.4534, 0.6404, 0.3752], ["Ta", 0.3127, 0.4957, 0.6499], ["Nb", 0.5057, 0.2683, 0.6362], ["O", 0.3003, 0.673, 0.1969], ["O", 0.1242, 0.8834, 0.8609], ["O", 0.2702, 0.0821, 0.1428], ["Nb", 0.6837, 0.2086, 0.93], ["O", 0.8545, 0.9475, 0.1545], ["O", 0.3554, 0.2981, 0.1193], ["O", 0.825, 0.4079, 0.511], ["O", 0.7829, 0.3122, 0.8448], ["Nb", 0.9467, 0.2785, 0.9153], ["O", 0.3082, 0.4993, 0.0199], ["O", 0.23, 0.5334, 0.5078], ["O", 0.2142, 0.4577, 0.7723], ["O", 0.4879, 0.4337, 0.6644], ["O", 0.4694, 0.8905, 0.9166], ["O", 0.901, 0.3339, 0.3103], ["Ta", 0.7541, 0.3095, 0.4042], ["O", 0.5884, 0.9468, 0.1786], ["Ta", 0.6321, 0.8894, 0.8629], ["O", 0.4712, 0.1635, 0.2785], ["Ta", 0.0652, 0.5595, 0.7879], ["O", 0.5179, 0.4947, 0.145], ["O", 0.74, 0.8707, 0.3391], ["O", 0.0425, 0.0134, 0.0081], ["O", 0.9834, 0.5551, 0.6142], ["O", 0.6943, 0.5893, 0.4134], ["Ta", 0.5657, 0.5498, 0.2949], ["Nb", 0.01, 0.6941, 0.2563], ["Ta", 0.7093, 0.828, 0.1699], ["Nb", 0.0892, 0.0491, 0.8379], ["O", 0.9931, 0.3602, 0.0586], ["Nb", 0.015, 0.9852, 0.1604], ["O", 0.1831, 0.648, 0.6806], ["O", 0.5378, 0.5007, 0.8925], ["O", 0.3815, 0.8235, 0.4898], ["O", 0.8286, 0.1919, 0.0189], ["Nb", 0.2279, 0.1715, 0.5718], ["O", 0.3148, 0.3205, 0.6088], ["Ta", 0.0262, 0.3096, 0.2099], ["O", 0.4655, 0.1055, 0.034]]}, "run_times": ["r²SCAN and HSE06 on the channel's crystal in our DFT code (8 atoms): 26 s on 16 vCPUs (Intel Xeon).", "melt and quench of the insulator on the channel with PET-MAD, 10 runs (216 atoms): 1,036 to 6,922 s each on 16 vCPUs (AMD EPYC).", "r²SCAN relaxation of the stack in our DFT code, 10 runs (216 atoms): 163 to 424 s each on 16 vCPUs (AMD EPYC, Intel Xeon).", "melt, quench and vibrations of the glass with PET-MAD, on its energy's gradient, 6 runs (98 atoms): 2,170 to 2,388 s each on 4 vCPUs (Intel Xeon).", "r²SCAN relaxation of the glass in our DFT code, 6 runs (98 atoms): 150 to 991 s each on 16 vCPUs (AMD EPYC, Intel Xeon).", "levels of the glass in our DFT code, once with HSE06 and twice with dielectric-dependent PBE0, 6 runs (98 atoms): 234 to 386 s each on 16 vCPUs (AMD EPYC)."]}